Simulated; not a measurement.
{"formula": "Na2ZnTiO4", "space_group": "I-4", "property": "electric field gradients and quadrupole couplings", "method": {"name": "r²SCAN", "program": "dft", "known_error": "In our tests on 74 crystals, 83 quadrupole couplings of various elements lay typically 10% from the measured ones, and within 25% four times in five, though small ones can be far off."}, "notes": ["The gradients are for atoms at rest. Vzz is the tensor's principal value of largest size. A coupling is the size of eQVzz/h, for the isotope's tabulated quadrupole moment Q (Stone, IAEA, INDC(NDS)-0833, 2021). A site's number counts its element's sites in the structure's order.", "The remaining notes are on the crystal's structure and ground state.", "In a wide-gap oxide of Ti, V, Nb, Ta, Mo or W, the gap in r²SCAN is typically 0 to 15% below the measured edge of absorption, by our tests."], "values": {"sites": {"Na1": {"Vzz_1e21_V_per_m2": 1.1, "asymmetry": 0.0, "Vzz_axis": "along c", "isotope": "23Na", "quadrupole_coupling_size_MHz": 2.77, "highest_NQR_line_MHz": 1.38}, "Na2": {"Vzz_1e21_V_per_m2": 1.35, "asymmetry": 0.0, "Vzz_axis": "along c", "isotope": "23Na", "quadrupole_coupling_size_MHz": 3.39, "highest_NQR_line_MHz": 1.7}, "Zn": {"Vzz_1e21_V_per_m2": 0.83, "asymmetry": 0.0, "isotope": "67Zn", "quadrupole_coupling_size_MHz": 2.45, "highest_NQR_line_MHz": 0.735}, "Ti": {"Vzz_1e21_V_per_m2": 1.09, "asymmetry": 0.0, "isotope": "49Ti", "quadrupole_coupling_size_MHz": 6.53, "highest_NQR_line_MHz": 1.4}, "O": {"Vzz_1e21_V_per_m2": 3.38, "asymmetry": 0.11, "isotope": "17O", "quadrupole_coupling_size_MHz": 2.09, "highest_NQR_line_MHz": 0.626}}}, "structure": {"cell": {"a": 5.1, "c": 8.365}, "sites": [["Na", "2a", 0, 0, 0], ["Na", "2c", 0, 0.5, 0.25], ["Zn", "2b", 0, 0, 0.5], ["Ti", "2d", 0, 0.5, 0.75], ["O", "8g", 0.1811, 0.2638, 0.6293]], "relaxed_in": "r²SCAN", "starting_structure": "a calculated one from the Alexandria database"}, "ground_state": {"method": "r²SCAN", "program": "dft", "energy_above_hull_meV_per_atom": 30, "magnetic_order": "none"}, "run_times": {"this_property": ["r²SCAN single point with electric field gradients (8 atoms, 400 k-points): 18 s on 4 vCPUs (Intel Xeon)."]}}